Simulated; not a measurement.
{"material": "amorphous Sc₀.₆Zr₀.₄O₁.₇ on monolayer WSe₂", "family": "amorphous insulators on monolayer channels", "design": {"channel": "WSe2", "host": "Sc", "guest": "Zr", "share": 0.4, "nitrogen": 0}, "what": "one periodic stack of amorphous Sc₀.₆Zr₀.₄O₁.₇ and monolayer WSe₂, with two interfaces", "formula": "Sc28W12Zr19H8O84Se24", "method": "A stack is periodic, with one perfect trigonal prismatic sheet of 12 formula units between the two faces of a film of the insulator. The film was melted and quenched alone by the learned potential PET-MAD, with every mass set to 25 u, and four hydrogens on each face, which extra anions balance (two H₂O in an oxide). Restraints kept it within 21 Å, the anions apart, and each hydrogen on an anion near its face. That potential, with D3's dispersion, laid the sheet on the film and set the stack's height. Then r²SCAN+rVV10 relaxed its atoms for up to about eight steps at Γ, and r²SCAN at one other k-point lined up the sheet and the film's middle by the potentials at their atoms. The insulator's edges are medians over 6 cells of the glass alone, which PET-MAD quenched and r²SCAN relaxed. They are from PBE0 with 1/ε∞ of exact exchange, in one snapshot of PET-MAD's zero-point and 300 K vibrations. The sheet is cut from the 2H crystal, as r²SCAN+rVV10 relaxes that. Its edges are the free sheet's in HSE06, each moved as spin–orbit coupling moves r²SCAN's. The code is our DFT code, but for the crystal, the spin–orbit shifts and the glass's ε∞, which are VASP's.", "check_against_measurements": {"summary": "This method failed its check, against 20 barriers for holes by photoemission on MoS₂ and WS₂ of one or more layers. A change of insulator was 1.31 eV off (root mean square), where 0.5 was allowed and predicting no change gives 1.28. The values were 1.0 eV off, and the worst, one each of TiO₂ and ZnO, 2.5 eV. Three changes of channel on silica were 0.95 eV off, against 0.57. Six conduction edges by internal photoemission were from 0.4 eV too low to 1.4 eV too high. These figures are from before hydrogen was tethered to the anions in the melt. The channel's gap, which the barrier for electrons subtracts, is unchecked, as are the density, the permittivity and the bonds.", "properties": {}}, "caveats": ["The barriers rest on the dipoles of the film's faces, which the potential and the assumed amount of hydrogen set, and the standard errors leave that out. The potential feels no long-range field, and nothing keeps a film unpolarised. So a stack's barriers are for the film's middle, between faces whose own can differ by 2 eV. An insulator that is grown on a sheet may meet it quite differently, and its screening of the sheet's gap isn't included.", "A stack has a gap if r²SCAN gives it over 0.3 eV at its one k-point. The others are averaged in, and the mean is unsound if they are the majority.", "By our own rule, a cell is partly crystallised if its cations' strongest Bragg peak is over half a perfect crystal's. Glassy ones have 0.15 to 0.4 of it, and some lie between.", "The hybrid's gaps of these glasses can miss those of real films by about 2 eV either way. Silica's is 9.9 eV against a measured 8.9 (Afanas'ev and Stesmans, 2000).", "The quick quench leaves defects in some films, such as molecules of water, or silicon with under four anions."], "this_stack": {"electron_barrier_ev": 1.687, "hole_barrier_ev": 2.186, "r2scan_gap_at_one_k_point_ev": 2.299}, "mean_of_all_stacks": {"electron_barrier_ev": 1.567, "hole_barrier_ev": 2.307, "percent_with_a_gap": 100.0}, "partly_crystallised": false, "strongest_bragg_peak_of_the_cations": 0.354, "closest_pair_across_without_hydrogen": {"atoms": "Se–O", "angstrom": 3.04}, "hydrogens_on_no_anion": 0, "oxygens_with_two_or_more_hydrogens": 0, "quench_ps": 13.8, "structure_from_learned_potential": {"lattice_angstrom": [[11.424, 0.0, 0.0], [-5.712, 9.894, 0.0], [0.0, 0.0, 27.188]], "sites_fractional": [["W", 0.1545, 0.6514, 0.0555], ["Se", 0.8208, 0.3175, 0.9944], ["Se", 0.8213, 0.3186, 0.1171], ["W", 0.3213, 0.9847, 0.0556], ["Se", 0.988, 0.6508, 0.9942], ["Se", 0.9878, 0.6511, 0.1167], ["W", 0.1546, 0.1519, 0.0556], ["Se", 0.8211, 0.8172, 0.9953], ["Se", 0.8199, 0.8164, 0.1152], ["W", 0.3212, 0.4851, 0.0554], ["Se", 0.9876, 0.1514, 0.9947], ["Se", 0.9877, 0.1518, 0.1166], ["W", 0.4872, 0.8179, 0.0558], ["Se", 0.1543, 0.4845, 0.9943], ["Se", 0.1546, 0.4849, 0.1167], ["W", 0.4879, 0.3182, 0.0555], ["Se", 0.1549, 0.9851, 0.9945], ["Se", 0.1544, 0.9848, 0.1166], ["W", 0.652, 0.6488, 0.0553], ["Se", 0.321, 0.318, 0.9943], ["Se", 0.3213, 0.3187, 0.1166], ["W", 0.8207, 0.9859, 0.0557], ["Se", 0.4875, 0.6518, 0.9941], ["Se", 0.4873, 0.651, 0.1168], ["W", 0.6542, 0.152, 0.056], ["Se", 0.3212, 0.8182, 0.9943], ["Se", 0.3206, 0.8179, 0.117], ["W", 0.8208, 0.4843, 0.0555], ["Se", 0.4879, 0.1513, 0.9944], ["Se", 0.4873, 0.1517, 0.117], ["W", 0.9892, 0.8174, 0.0554], ["Se", 0.6543, 0.4839, 0.994], ["Se", 0.6541, 0.4843, 0.1168], ["W", 0.9876, 0.3184, 0.0556], ["Se", 0.6535, 0.9854, 0.9951], ["Se", 0.6542, 0.9848, 0.1171], ["O", 0.0494, 0.52, 0.8216], ["Sc", 0.4788, 0.2216, 0.4612], ["O", 0.7097, 0.4589, 0.5499], ["O", 0.4045, 0.9829, 0.6263], ["O", 0.6892, 0.0145, 0.2547], ["Sc", 0.3507, 0.3825, 0.6432], ["Zr", 0.7789, 0.9272, 0.5829], ["O", 0.4759, 0.3105, 0.3971], ["O", 0.7437, 0.8481, 0.3022], ["O", 0.0903, 0.0379, 0.5533], ["O", 0.8681, 0.1283, 0.5519], ["Zr", 0.2732, 0.9221, 0.7565], ["O", 0.9186, 0.3366, 0.6249], ["O", 0.651, 0.1956, 0.4402], ["O", 0.8384, 0.6961, 0.4963], ["Sc", 0.2562, 0.7804, 0.615], ["O", 0.5178, 0.6786, 0.4877], ["O", 0.0696, 0.3971, 0.7275], ["Zr", 0.5255, 0.7142, 0.6604], ["O", 0.042, 0.7926, 0.3767], ["O", 0.4105, 0.7727, 0.7118], ["O", 0.6937, 0.3437, 0.75], ["O", 0.3307, 0.3773, 0.3279], ["Sc", 0.1863, 0.6971, 0.4939], ["O", 0.0552, 0.0432, 0.4441], ["O", 0.14, 0.8557, 0.4829], ["O", 0.3912, 0.4297, 0.5696], ["O", 0.3437, 0.2839, 0.4742], ["Sc", 0.9469, 0.5851, 0.3825], ["O", 0.1998, 0.5443, 0.5361], ["O", 0.1, 0.2557, 0.3762], ["Sc", 0.09, 0.0866, 0.7792], ["Zr", 0.8628, 0.522, 0.4961], ["Sc", 0.7461, 0.2359, 0.3718], ["Zr", 0.0188, 0.8274, 0.5415], ["O", 0.7925, 0.9104, 0.5045], ["O", 0.6775, 0.9046, 0.6471], ["Sc", 0.7421, 0.698, 0.78], ["O", 0.907, 0.1879, 0.448], ["O", 0.5769, 0.519, 0.7653], ["O", 0.3463, 0.148, 0.2862], ["O", 0.8831, 0.9147, 0.7788], ["O", 0.3674, 0.8482, 0.8106], ["Zr", 0.0477, 0.3437, 0.797], ["Zr", 0.0556, 0.3681, 0.5654], ["O", 0.017, 0.6467, 0.5416], ["Zr", 0.3796, 0.4362, 0.7558], ["O", 0.5715, 0.5529, 0.6527], ["O", 0.5342, 0.0335, 0.3541], ["Sc", 0.6485, 0.4531, 0.7013], ["O", 0.839, 0.606, 0.7379], ["O", 0.3332, 0.7634, 0.4403], ["Sc", 0.194, 0.1746, 0.3084], ["O", 0.5643, 0.8389, 0.3955], ["O", 0.2275, 0.0002, 0.6959], ["Sc", 0.7004, 0.6063, 0.5935], ["O", 0.6114, 0.2874, 0.6532], ["Sc", 0.0546, 0.3797, 0.418], ["O", 0.7762, 0.495, 0.4271], ["O", 0.9432, 0.8503, 0.6851], ["Sc", 0.155, 0.953, 0.4196], ["O", 0.1938, 0.9981, 0.7987], ["O", 0.1075, 0.8475, 0.6115], ["O", 0.6424, 0.9989, 0.7973], ["O", 0.1384, 0.7279, 0.7402], ["O", 0.8842, 0.3675, 0.5268], ["Zr", 0.4634, 0.0236, 0.5567], ["O", 0.0531, 0.2213, 0.267], ["Sc", 0.6338, 0.9297, 0.3305], ["O", 0.8018, 0.9717, 0.9014], ["O", 0.2905, 0.1832, 0.6207], ["Zr", 0.276, 0.2324, 0.5437], ["Zr", 0.0925, 0.0075, 0.6443], ["Zr", 0.439, 0.1536, 0.3467], ["O", 0.9427, 0.9587, 0.2167], ["O", 0.0303, 0.555, 0.4483], ["O", 0.6546, 0.1777, 0.5657], ["Sc", 0.8773, 0.8017, 0.3417], ["Sc", 0.4064, 0.6129, 0.551], ["Sc", 0.756, 0.1681, 0.5023], ["O", 0.2442, 0.1225, 0.3721], ["O", 0.1492, 0.3317, 0.6227], ["O", 0.4769, 0.0706, 0.7343], ["Sc", 0.8325, 0.9483, 0.7014], ["O", 0.348, 0.5863, 0.7866], ["Sc", 0.9801, 0.0933, 0.5003], ["Sc", 0.993, 0.2448, 0.6731], ["O", 0.1296, 0.2778, 0.5202], ["Zr", 0.4969, 0.7775, 0.779], ["O", 0.9313, 0.0451, 0.6336], ["O", 0.115, 0.6284, 0.6549], ["Zr", 0.7896, 0.9764, 0.8295], ["O", 0.999, 0.0072, 0.3233], ["O", 0.3966, 0.1392, 0.5293], ["O", 0.848, 0.291, 0.7984], ["O", 0.3203, 0.8254, 0.5453], ["O", 0.6438, 0.774, 0.7287], ["O", 0.3428, 0.5124, 0.6937], ["O", 0.8064, 0.5982, 0.8333], ["Zr", 0.6842, 0.1615, 0.7509], ["Zr", 0.7166, 0.748, 0.4592], ["Sc", 0.2145, 0.6046, 0.7096], ["O", 0.5674, 0.9875, 0.4989], ["O", 0.8113, 0.6044, 0.3368], ["Sc", 0.6462, 0.4789, 0.3748], ["Zr", 0.4902, 0.9489, 0.4298], ["Sc", 0.8538, 0.4826, 0.789], ["O", 0.5828, 0.5998, 0.406], ["O", 0.8051, 0.0969, 0.3457], ["O", 0.4159, 0.3171, 0.7044], ["Sc", 0.2914, 0.3157, 0.405], ["O", 0.6386, 0.3029, 0.3371], ["O", 0.6015, 0.7194, 0.5825], ["Sc", 0.4175, 0.1404, 0.6723], ["Sc", 0.9445, 0.0755, 0.3908], ["O", 0.2584, 0.4725, 0.4245], ["Sc", 0.9812, 0.6931, 0.6817], ["O", 0.825, 0.8589, 0.4022], ["O", 0.857, 0.8017, 0.5871], ["O", 0.9732, 0.1492, 0.8212], ["O", 0.8075, 0.5451, 0.6415], ["O", 0.9353, 0.4008, 0.3682], ["O", 0.6435, 0.7713, 0.8252], ["Zr", 0.7603, 0.3563, 0.6035], ["O", 0.2118, 0.2983, 0.7911], ["O", 0.3744, 0.0422, 0.4243], ["Zr", 0.8792, 0.0258, 0.2694], ["O", 0.3696, 0.6814, 0.6167], ["Sc", 0.4282, 0.6455, 0.4235], ["O", 0.059, 0.1211, 0.7096], ["O", 0.8092, 0.1274, 0.7106], ["H", 0.9216, 0.8902, 0.1923], ["H", 0.4066, 0.4173, 0.306], ["H", 0.0578, 0.2932, 0.2871], ["H", 0.6753, 0.0858, 0.2427], ["H", 0.7455, 0.8923, 0.9205], ["H", 0.7845, 0.5896, 0.8677], ["H", 0.1277, 0.6095, 0.8213], ["H", 0.4113, 0.9125, 0.8367]]}, "structure_after_r2scan": {"lattice_angstrom": [[11.424, 0.0, 0.0], [-5.712, 9.894, 0.0], [0.0, 0.0, 27.188]], "sites_fractional": [["W", 0.096, 0.6119, 0.0594], ["Se", 0.763, 0.2787, 0.9982], ["Se", 0.7622, 0.2786, 0.121], ["W", 0.2631, 0.9454, 0.0591], ["Se", 0.9293, 0.6119, 0.998], ["Se", 0.9295, 0.6122, 0.1209], ["W", 0.0958, 0.112, 0.0601], ["Se", 0.7622, 0.7781, 0.9986], ["Se", 0.7617, 0.7777, 0.1203], ["W", 0.2625, 0.4452, 0.0598], ["Se", 0.9304, 0.1133, 0.9986], ["Se", 0.9291, 0.1128, 0.1215], ["W", 0.4295, 0.7786, 0.0595], ["Se", 0.096, 0.445, 0.9982], ["Se", 0.0962, 0.4458, 0.1212], ["W", 0.4293, 0.2783, 0.0596], ["Se", 0.096, 0.9462, 0.998], ["Se", 0.0976, 0.9452, 0.1207], ["W", 0.5948, 0.6106, 0.0595], ["Se", 0.2621, 0.2783, 0.9984], ["Se", 0.2629, 0.2787, 0.1214], ["W", 0.7631, 0.9465, 0.0596], ["Se", 0.4287, 0.6114, 0.9981], ["Se", 0.4292, 0.612, 0.1211], ["W", 0.5957, 0.1118, 0.0595], ["Se", 0.2629, 0.7783, 0.9979], ["Se", 0.2628, 0.7789, 0.1208], ["W", 0.7625, 0.4455, 0.0596], ["Se", 0.4296, 0.1123, 0.9979], ["Se", 0.429, 0.1115, 0.121], ["W", 0.9302, 0.7788, 0.0594], ["Se", 0.5956, 0.4447, 0.9981], ["Se", 0.5957, 0.4449, 0.1211], ["W", 0.9297, 0.279, 0.0599], ["Se", 0.5961, 0.9454, 0.9981], ["Se", 0.5958, 0.9455, 0.121], ["O", 0.0657, 0.5313, 0.8218], ["Sc", 0.4952, 0.2329, 0.4594], ["O", 0.7231, 0.4671, 0.5491], ["O", 0.421, 0.995, 0.6253], ["O", 0.7035, 0.0228, 0.2533], ["Sc", 0.367, 0.3939, 0.6422], ["Zr", 0.7965, 0.9401, 0.5823], ["O", 0.4878, 0.3193, 0.3951], ["O", 0.7548, 0.8557, 0.3019], ["O", 0.107, 0.0488, 0.551], ["O", 0.8894, 0.1443, 0.5506], ["Zr", 0.2902, 0.9337, 0.7566], ["O", 0.9358, 0.3485, 0.6237], ["O", 0.6654, 0.205, 0.439], ["O", 0.8514, 0.706, 0.4962], ["Sc", 0.2739, 0.793, 0.6147], ["O", 0.5321, 0.6894, 0.4865], ["O", 0.0879, 0.4097, 0.7274], ["Zr", 0.5426, 0.7252, 0.6593], ["O", 0.0537, 0.8023, 0.3765], ["O", 0.4282, 0.7832, 0.7105], ["O", 0.7091, 0.3565, 0.7508], ["O", 0.3423, 0.3844, 0.3261], ["Sc", 0.2005, 0.7067, 0.4929], ["O", 0.0748, 0.0605, 0.4414], ["O", 0.1541, 0.8656, 0.4822], ["O", 0.4094, 0.4415, 0.5686], ["O", 0.3592, 0.2933, 0.4726], ["Sc", 0.9597, 0.5946, 0.3819], ["O", 0.2144, 0.5542, 0.5347], ["O", 0.112, 0.2646, 0.3732], ["Sc", 0.1058, 0.098, 0.7786], ["Zr", 0.8767, 0.5325, 0.4953], ["Sc", 0.76, 0.2463, 0.3704], ["Zr", 0.0349, 0.838, 0.5415], ["O", 0.8099, 0.9238, 0.5036], ["O", 0.6938, 0.9172, 0.6458], ["Sc", 0.7614, 0.7121, 0.7784], ["O", 0.923, 0.1994, 0.4465], ["O", 0.5949, 0.5334, 0.7634], ["O", 0.36, 0.1595, 0.284], ["O", 0.8997, 0.9293, 0.778], ["O", 0.3886, 0.8628, 0.8101], ["Zr", 0.0652, 0.3558, 0.7975], ["Zr", 0.0694, 0.3757, 0.5637], ["O", 0.0311, 0.6567, 0.541], ["Zr", 0.3964, 0.4482, 0.7549], ["O", 0.5877, 0.5633, 0.6513], ["O", 0.5447, 0.0411, 0.3524], ["Sc", 0.6648, 0.4646, 0.7009], ["O", 0.8564, 0.6167, 0.7364], ["O", 0.3484, 0.7729, 0.4393], ["Sc", 0.2059, 0.1827, 0.3063], ["O", 0.5795, 0.8499, 0.3943], ["O", 0.2434, 0.0099, 0.6955], ["Sc", 0.7149, 0.6167, 0.5918], ["O", 0.631, 0.2962, 0.6541], ["Sc", 0.0697, 0.3896, 0.416], ["O", 0.7878, 0.5028, 0.4264], ["O", 0.9584, 0.8621, 0.6845], ["Sc", 0.17, 0.9636, 0.4188], ["O", 0.2109, 0.011, 0.7983], ["O", 0.1234, 0.8586, 0.6111], ["O", 0.6614, 0.0126, 0.7957], ["O", 0.1581, 0.7385, 0.7416], ["O", 0.8992, 0.3782, 0.5256], ["Zr", 0.4797, 0.0347, 0.5557], ["O", 0.0636, 0.2206, 0.2612], ["Sc", 0.645, 0.9398, 0.3287], ["O", 0.7995, 0.9744, 0.9022], ["O", 0.3064, 0.1938, 0.62], ["Zr", 0.2936, 0.244, 0.5427], ["Zr", 0.1091, 0.02, 0.6444], ["Zr", 0.4517, 0.1622, 0.3446], ["O", 0.9403, 0.9418, 0.2149], ["O", 0.0437, 0.566, 0.4473], ["O", 0.6714, 0.187, 0.5651], ["Sc", 0.89, 0.8108, 0.3417], ["Sc", 0.4211, 0.624, 0.55], ["Sc", 0.7718, 0.1782, 0.5013], ["O", 0.2571, 0.1299, 0.3696], ["O", 0.1666, 0.344, 0.6214], ["O", 0.493, 0.0827, 0.7338], ["Sc", 0.8481, 0.9615, 0.7005], ["O", 0.3663, 0.5996, 0.7855], ["Sc", 0.9986, 0.105, 0.4987], ["Sc", 0.0116, 0.2591, 0.6725], ["O", 0.1479, 0.2895, 0.5185], ["Zr", 0.5156, 0.7908, 0.7777], ["O", 0.9486, 0.0578, 0.6325], ["O", 0.132, 0.6423, 0.6553], ["Zr", 0.8059, 0.9897, 0.8299], ["O", 0.0104, 0.0148, 0.3215], ["O", 0.4171, 0.1535, 0.5282], ["O", 0.8659, 0.3032, 0.7965], ["O", 0.3352, 0.8358, 0.5447], ["O", 0.6627, 0.7864, 0.7268], ["O", 0.3597, 0.5232, 0.6929], ["O", 0.8235, 0.6113, 0.8316], ["Zr", 0.7011, 0.1746, 0.7493], ["Zr", 0.7304, 0.7591, 0.4592], ["Sc", 0.2308, 0.6161, 0.71], ["O", 0.5833, 0.9969, 0.4978], ["O", 0.8246, 0.6138, 0.3362], ["Sc", 0.6589, 0.4887, 0.3738], ["Zr", 0.5046, 0.9588, 0.4286], ["Sc", 0.8726, 0.4955, 0.7882], ["O", 0.5989, 0.6116, 0.4051], ["O", 0.8152, 0.105, 0.3454], ["O", 0.4339, 0.329, 0.7032], ["Sc", 0.3016, 0.32, 0.4037], ["O", 0.6519, 0.3125, 0.3362], ["O", 0.6176, 0.7312, 0.5813], ["Sc", 0.4337, 0.1521, 0.6721], ["Sc", 0.9555, 0.0854, 0.3892], ["O", 0.2735, 0.4812, 0.4221], ["Sc", 0.9954, 0.7045, 0.6795], ["O", 0.8404, 0.8705, 0.4023], ["O", 0.8729, 0.8133, 0.5865], ["O", 0.9899, 0.1611, 0.8222], ["O", 0.8237, 0.5567, 0.6399], ["O", 0.9485, 0.4112, 0.367], ["O", 0.6612, 0.784, 0.823], ["Zr", 0.7764, 0.3666, 0.6027], ["O", 0.227, 0.3097, 0.7897], ["O", 0.3886, 0.0527, 0.4232], ["Zr", 0.8893, 0.0268, 0.2665], ["O", 0.3853, 0.692, 0.6158], ["Sc", 0.4433, 0.6553, 0.4219], ["O", 0.0765, 0.1335, 0.7084], ["O", 0.8274, 0.1403, 0.7094], ["H", 0.9008, 0.8507, 0.2029], ["H", 0.4226, 0.418, 0.3063], ["H", 0.0728, 0.3016, 0.276], ["H", 0.6907, 0.0945, 0.2408], ["H", 0.7415, 0.8901, 0.9185], ["H", 0.8116, 0.6104, 0.8666], ["H", 0.1434, 0.6215, 0.8211], ["H", 0.4386, 0.9305, 0.8347]]}, "definitions": "The barrier for holes is the channel's valence edge less the insulator's, and that for electrons is the insulator's conduction edge less the channel's. By our own rule, the glass's valence edge passes over one filled level for every 20 anions, which in oxides usually puts it 0.2 to 0.7 eV under the highest, and with nitrogen can put it further. Its conduction edge passes over up to as many empty levels that are spread over fewer than ten atoms.", "run_times": ["r²SCAN and HSE06 on the channel in our DFT code, 2 runs (3 to 12 atoms): 24 to 45 s each on 16 vCPUs (AMD EPYC, Intel Xeon).", "melt, quench and vibrations of the glass with PET-MAD, 6 runs (108 atoms): 1,836 to 2,384 s each on 4 vCPUs (AMD EPYC).", "r²SCAN relaxation of the glass in our DFT code, 6 runs (108 atoms): 117 to 609 s each on 16 vCPUs (AMD EPYC, Intel Xeon).", "levels of the glass in our DFT code, once with HSE06 and twice with dielectric-dependent PBE0, 6 runs (108 atoms): 247 to 283 s each on 16 vCPUs (AMD EPYC).", "melt and quench of the film with PET-MAD, 16 runs (139 atoms): 2,027 to 5,339 s each on 4 vCPUs (AMD EPYC).", "relaxation of the sheet on the film with PET-MAD and D3, 16 runs (175 atoms): 503 to 1,194 s each on 4 vCPUs (AMD EPYC).", "r²SCAN+rVV10 relaxation of the stack in our DFT code, 16 runs (175 atoms): 86 to 347 s each on 16 vCPUs (AMD EPYC)."]}